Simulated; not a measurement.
{"material": "amorphous SiO₂/largely crystalline HfO₂ with an oxide layer of 75% Th and 25% B", "family": "dipole layers between amorphous silica and largely crystalline hafnia", "design": {"dopant": "B", "codopant": "Th", "share": 75}, "added_cations_1e14_per_cm2": {"B": 1.81, "Th": 5.44}, "method": "Learned potentials made this structure. NEP89 quenched the two films, and PET-MAD relaxed them, and then, with every mass set to 25 u, melted the middle of the stack at 5000 K, held it at 3200 K for 4.5 ps, cooled it to 1400 K in 9 ps and then to 100 K, and relaxed it. r²SCAN at 500 eV (PAW, Γ point, dipole correction) then relaxed it for up to 12 steps, towards 0.12 eV/Å. Atoms tagged 0 stayed where the potentials put them, and those tagged 2 moved as one body. The undoped stacks' and crystalline oxides' values were calculated beforehand in the DFT code, with the same PAW files. A threshold shift is the vacuum step of a blank, which is the same stack with a layer of HfO₂, less this stack's.", "check_against_measurements": "This method missed its check: for six elements, differences between mean shifts were 0.32 V off, where 0.25 was allowed and predicting no change gives 0.44. That supports a large change's direction, and not its size. The other quantities are unchecked. No measured shift was compared for B. No measured shift was compared for Th.", "limits": "There is no silicon channel, gate metal or fixed charge, and the layer was put at the interface by hand. The potentials have no explicit long-range electrostatics. PET-MAD's energies favour large dipoles more than r²SCAN's do, so it probably exaggerates differences between layers. The slab's free faces can set its gap. The melt's height is fixed by an assumed volume for each oxide, which the added thickness mostly repeats.", "note": "This is one small glass. Its step scatters from glass to glass by 0.6 to 1.2 V, depending on the layer, so only the mean of many is a prediction. A state's shares are as the DFT code divides it among the atoms, and another division would give other shares.", "zero_of_the_shifts": "The blank only adds HfO₂ to HfO₂, which should shift nothing, yet its vacuum step lies 0.26 ± 0.05 V from that of the stack with no layer, for an unknown cause. So the zero of these shifts is unsure by about that much, and those from the blank were mostly more negative than the measured ones.", "threshold_shift_of_all_cells_V": {"mean": -0.376, "standard_error": 0.064, "cells": 128, "mean_from_the_stack_with_no_layer": -0.111}, "r2SCAN": {"vacuum_step_hafnia_less_silica_eV": -0.803, "slab_gap_eV": 4.085, "highest_filled_state_shares": {"O": 0.95, "Si": 0.0, "Hf": 0.05, "Th": 0.0, "B": 0.0}, "lowest_empty_state_shares": {"O": 0.5, "Si": 0.38, "Hf": 0.04, "Th": 0.08, "B": 0.0}, "threshold_shift_V": 0.036, "largest_force_left_eV_per_angstrom": 0.067, "dopants": {"B": {"effective_coordination_number": 2.96, "oxygen_bond_angstrom": 1.383, "share_of_its_oxygens_on_Si": 0.0, "share_of_its_oxygens_on_Hf": 0.67}, "Th": {"effective_coordination_number": 5.31, "oxygen_bond_angstrom": 2.345, "share_of_its_oxygens_on_Si": 0.26, "share_of_its_oxygens_on_Hf": 0.74}}, "Si_O_Si_bridges": 41, "oxygens_on_one_Si": 13, "O_O_bonds": 0}, "structure_from_the_learned_potentials": {"cell_angstrom": [10.5, 10.5, 30.0], "elements": "O Si Si O O Si Si O O Si O O O O O O Si Si O O O O O Si O O O O O Si O O Si Si Si O O O O O Si O Si O O Si O Si O O O O O O Si Si Si O Si O Si O O O O O Si Si Si O O O O O Hf O O O O O Hf O Hf O Hf O O O O Hf O O O O O Hf O Hf Hf O Hf O O Hf Hf O O O O Hf O O Hf O O Hf Hf O Hf Hf O Hf Hf O O O Hf O O O O Hf O Hf O O Hf Hf O O O O O O Th O O O B O O O O O Th Th O O O B O O Th Th O Th O", "tags": "10001001011011011111001100001111101001110010110010011001110010110010011122221221212122121122222112222121121211221221121211111121211221122211111111111111111111111111111", "positions_angstrom": [[8.512, 5.893, 16.267], [0.858, 0.258, 6.847], [0.683, 7.931, 6.499], [0.767, 7.976, 8.129], [2.126, 1.724, 16.497], [5.648, 7.048, 6.754], [1.409, 3.101, 6.912], [4.639, 7.731, 16.775], [6.904, 7.275, 5.702], [4.242, 3.333, 14.208], [8.124, 10.422, 11.374], [8.52, 2.298, 8.375], [3.917, 2.221, 13.048], [5.396, 0.565, 11.578], [2.857, 6.079, 8.219], [2.842, 10.454, 12.388], [3.06, 6.645, 12.387], [4.245, 0.678, 12.756], [8.673, 7.882, 11.479], [1.902, 8.966, 10.453], [10.346, 3.455, 6.654], [1.143, 9.414, 5.965], [5.283, 4.419, 13.57], [9.354, 9.353, 11.299], [4.306, 6.373, 6.098], [8.108, 4.556, 7.153], [7.948, 8.412, 7.786], [8.141, 2.042, 5.902], [6.401, 8.956, 12.599], [8.044, 2.933, 9.786], [4.933, 10.449, 14.097], [1.184, 5.101, 9.98], [6.457, 9.724, 14.045], [8.178, 8.204, 6.165], [6.564, 9.95, 11.302], [1.36, 10.481, 8.37], [1.685, 6.778, 5.971], [3.371, 4.131, 10.011], [6.335, 9.359, 9.806], [1.657, 10.194, 15.354], [8.206, 0.493, 6.455], [6.148, 6.028, 7.902], [8.996, 4.307, 16.165], [6.993, 0.261, 7.55], [4.935, 2.532, 15.418], [1.761, 9.303, 12.039], [1.627, 2.932, 8.499], [8.802, 3.104, 6.978], [9.923, 9.46, 9.801], [5.395, 8.51, 7.483], [6.852, 3.969, 9.404], [4.505, 6.796, 13.112], [2.187, 7.971, 12.902], [9.749, 0.4, 6.969], [2.838, 5.842, 6.625], [1.814, 3.541, 9.978], [8.251, 6.306, 11.242], [8.287, 5.973, 9.622], [6.639, 9.308, 8.218], [1.596, 1.596, 6.279], [5.867, 5.903, 13.21], [2.412, 4.269, 6.339], [6.899, 6.454, 14.355], [8.711, 2.818, 11.142], [9.667, 7.594, 5.976], [8.064, 9.692, 5.46], [2.742, 5.638, 9.749], [0.899, 9.18, 9.22], [7.376, 5.182, 8.47], [9.29, 5.62, 12.304], [9.999, 1.117, 17.046], [3.313, 6.741, 10.769], [4.503, 6.514, 22.728], [4.173, 8.264, 24.539], [3.025, 10.014, 24.113], [6.982, 4.764, 24.493], [3.029, 8.273, 20.287], [9.426, 8.267, 24.536], [7.025, 10.018, 22.534], [7.874, 3.326, 16.701], [0.361, 1.265, 23.007], [9.529, 8.236, 14.984], [5.618, 4.764, 23.015], [0.318, 8.138, 20.787], [3.028, 3.014, 24.111], [1.73, 4.77, 24.489], [8.644, 3.425, 19.578], [7.031, 6.508, 22.532], [3.336, 5.551, 19.646], [7.099, 9.95, 20.406], [4.501, 3.014, 22.72], [4.499, 10.017, 22.729], [9.752, 6.518, 22.724], [1.728, 1.265, 24.479], [9.426, 4.77, 24.54], [1.986, 3.86, 16.695], [2.402, 5.933, 16.757], [8.281, 6.515, 24.116], [5.616, 1.267, 23.018], [9.424, 1.26, 24.535], [8.279, 3.016, 24.122], [8.234, 1.173, 20.856], [1.775, 3.018, 22.527], [7.004, 2.877, 20.453], [6.89, 6.6, 20.358], [7.031, 3.015, 22.535], [9.147, 10.224, 19.348], [9.751, 3.019, 22.731], [3.735, 3.816, 17.682], [9.104, 6.378, 14.251], [9.745, 10.015, 22.718], [6.984, 8.264, 24.485], [4.155, 5.935, 17.782], [1.775, 10.012, 22.526], [1.78, 6.514, 22.527], [10.173, 4.595, 19.191], [9.61, 7.948, 19.119], [4.17, 1.269, 24.539], [4.027, 9.911, 20.196], [3.028, 6.514, 24.114], [6.069, 4.724, 20.898], [5.948, 3.082, 17.023], [1.793, 6.762, 20.436], [8.118, 8.237, 20.525], [5.983, 6.666, 18.616], [0.224, 8.92, 17.568], [0.366, 4.769, 23.012], [0.73, 4.86, 20.864], [1.732, 8.267, 24.484], [5.636, 9.912, 18.927], [5.703, 5.147, 16.651], [8.279, 10.014, 24.115], [6.982, 1.269, 24.494], [6.704, 7.038, 16.596], [5.673, 8.415, 20.952], [4.172, 4.76, 24.534], [0.365, 8.268, 23.008], [5.614, 8.266, 23.015], [0.584, 6.487, 18.777], [2.949, 1.166, 20.128], [5.615, 2.862, 19.004], [0.144, 1.134, 20.62], [6.465, 8.859, 15.444], [1.418, 3.213, 18.741], [8.563, 10.229, 16.332], [1.294, 2.732, 11.242], [5.695, 1.093, 20.949], [9.293, 4.204, 14.572], [1.529, 1.087, 15.363], [10.389, 4.229, 17.032], [2.245, 5.304, 12.649], [0.53, 6.121, 14.635], [6.736, 5.99, 11.81], [0.931, 1.894, 14.434], [3.29, 3.297, 20.073], [4.734, 10.085, 16.778], [6.485, 0.932, 16.914], [3.115, 9.983, 18.241], [0.156, 9.587, 12.29], [9.409, 0.717, 20.31], [8.664, 6.063, 19.459], [7.996, 8.281, 17.6], [1.095, 0.634, 18.429], [1.172, 7.926, 15.755], [2.798, 3.872, 14.782], [0.721, 3.771, 13.136], [7.711, 0.175, 14.253]]}, "structure_after_r2SCAN": {"cell_angstrom": [10.5, 10.5, 30.0], "elements": "O Si Si O O Si Si O O Si O O O O O O Si Si O O O O O Si O O O O O Si O O Si Si Si O O O O O Si O Si O O Si O Si O O O O O O Si Si Si O Si O Si O O O O O Si Si Si O O O O O Hf O O O O O Hf O Hf O Hf O O O O Hf O O O O O Hf O Hf Hf O Hf O O Hf Hf O O O O Hf O O Hf O O Hf Hf O Hf Hf O Hf Hf O O O Hf O O O O Hf O Hf O O Hf Hf O O O O O O Th O O O B O O O O O Th Th O O O B O O Th Th O Th O", "tags": "10001001011011011111001100001111101001110010110010011001110010110010011122221221212122121122222112222121121211221221121211111121211221122211111111111111111111111111111", "positions_angstrom": [[8.374, 5.688, 16.167], [0.858, 0.258, 6.847], [0.683, 7.931, 6.499], [0.767, 7.976, 8.129], [2.155, 1.524, 16.44], [5.648, 7.048, 6.754], [1.409, 3.101, 6.912], [4.437, 7.536, 16.602], [6.904, 7.275, 5.702], [4.151, 3.277, 14.063], [8.076, 10.428, 11.349], [8.52, 2.298, 8.375], [3.824, 2.18, 12.895], [5.341, 0.528, 11.514], [2.857, 6.079, 8.219], [2.777, 10.39, 12.347], [2.991, 6.588, 12.364], [4.174, 0.634, 12.667], [8.594, 7.903, 11.404], [1.865, 8.907, 10.458], [10.346, 3.455, 6.654], [1.143, 9.414, 5.965], [5.185, 4.36, 13.41], [9.305, 9.358, 11.257], [4.306, 6.373, 6.098], [8.108, 4.556, 7.153], [7.948, 8.412, 7.786], [8.141, 2.042, 5.902], [6.323, 8.889, 12.517], [8.053, 2.942, 9.79], [4.847, 10.39, 14.0], [1.179, 5.071, 9.96], [6.345, 9.629, 13.972], [8.178, 8.204, 6.165], [6.525, 9.928, 11.271], [1.36, 10.481, 8.37], [1.685, 6.778, 5.971], [3.374, 4.122, 9.998], [6.319, 9.335, 9.784], [1.75, 10.016, 15.282], [8.206, 0.493, 6.455], [6.148, 6.028, 7.902], [8.865, 4.111, 16.006], [6.993, 0.261, 7.55], [4.848, 2.441, 15.236], [1.69, 9.244, 12.039], [1.627, 2.932, 8.499], [8.802, 3.104, 6.978], [9.913, 9.483, 9.777], [5.395, 8.51, 7.483], [6.852, 3.969, 9.404], [4.435, 6.764, 13.091], [2.097, 7.898, 12.888], [9.749, 0.4, 6.969], [2.838, 5.842, 6.625], [1.824, 3.521, 9.976], [8.189, 6.327, 11.192], [8.29, 5.983, 9.582], [6.639, 9.308, 8.218], [1.596, 1.596, 6.279], [5.786, 5.846, 13.103], [2.412, 4.269, 6.339], [6.818, 6.344, 14.266], [8.754, 2.843, 11.131], [9.667, 7.594, 5.976], [8.064, 9.692, 5.46], [2.73, 5.619, 9.741], [0.899, 9.18, 9.22], [7.376, 5.182, 8.47], [9.217, 5.63, 12.237], [9.937, 0.955, 16.857], [3.282, 6.728, 10.759], [4.29, 6.317, 22.561], [3.96, 8.066, 24.372], [2.812, 9.817, 23.946], [6.769, 4.567, 24.326], [2.838, 8.06, 20.213], [9.214, 8.07, 24.37], [6.812, 9.82, 22.367], [7.762, 3.095, 16.515], [0.148, 1.067, 22.84], [9.488, 8.083, 14.942], [5.405, 4.566, 22.848], [0.116, 7.941, 20.626], [2.815, 2.816, 23.944], [1.517, 4.572, 24.322], [8.456, 3.237, 19.413], [6.818, 6.311, 22.365], [3.156, 5.367, 19.521], [6.88, 9.755, 20.234], [4.288, 2.817, 22.553], [4.286, 9.82, 22.562], [9.539, 6.32, 22.557], [1.516, 1.067, 24.312], [9.213, 4.572, 24.373], [1.862, 3.659, 16.577], [2.252, 5.747, 16.674], [8.068, 6.317, 23.95], [5.403, 1.069, 22.851], [9.211, 1.063, 24.368], [8.066, 2.818, 23.955], [8.013, 0.986, 20.691], [1.562, 2.821, 22.36], [6.815, 2.692, 20.291], [6.716, 6.405, 20.207], [6.818, 2.818, 22.368], [8.902, 10.073, 19.142], [9.538, 2.821, 22.564], [3.592, 3.652, 17.561], [9.022, 6.266, 14.194], [9.532, 9.817, 22.551], [6.772, 8.067, 24.318], [4.022, 5.735, 17.659], [1.562, 9.814, 22.359], [1.567, 6.316, 22.36], [9.994, 4.394, 19.02], [9.421, 7.752, 18.966], [3.957, 1.072, 24.372], [3.829, 9.701, 20.048], [2.815, 6.316, 23.948], [5.854, 4.526, 20.73], [5.843, 2.878, 16.868], [1.591, 6.564, 20.278], [7.92, 8.056, 20.352], [5.804, 6.512, 18.476], [0.076, 8.777, 17.482], [0.153, 4.571, 22.845], [0.536, 4.661, 20.697], [1.519, 8.069, 24.317], [5.426, 9.72, 18.755], [5.589, 4.966, 16.533], [8.066, 9.816, 23.948], [6.769, 1.071, 24.327], [6.543, 6.863, 16.459], [5.472, 8.233, 20.784], [3.959, 4.563, 24.367], [0.152, 8.071, 22.842], [5.401, 8.068, 22.848], [0.395, 6.299, 18.596], [2.763, 0.983, 19.947], [5.474, 2.657, 18.834], [-0.084, 0.927, 20.466], [6.303, 8.726, 15.334], [1.257, 3.026, 18.609], [8.407, 10.082, 16.27], [1.302, 2.668, 11.202], [5.471, 0.893, 20.783], [9.184, 4.044, 14.42], [1.566, 0.904, 15.293], [10.25, 4.024, 16.882], [2.193, 5.238, 12.593], [0.44, 5.934, 14.582], [6.658, 5.989, 11.71], [0.956, 1.738, 14.397], [3.112, 3.119, 19.971], [4.494, 9.9, 16.631], [6.286, 0.746, 16.763], [2.892, 9.696, 18.131], [0.093, 9.557, 12.272], [9.179, 0.54, 20.13], [8.476, 5.866, 19.312], [7.846, 8.092, 17.45], [0.946, 0.446, 18.311], [1.111, 7.702, 15.758], [2.706, 3.775, 14.673], [0.675, 3.656, 13.1], [7.619, 0.05, 14.189]]}, "run_times": ["melt and quench of 2 cells with the learned potential PET-MAD, 64 runs (167 atoms): 2,367 to 5,486 s each on 4 vCPUs (AMD EPYC, Intel Xeon).", "r²SCAN relaxation, 128 runs (167 atoms): 151 to 1,305 s each on 16 vCPUs (AMD EPYC, Intel Xeon).", "HSE06 single point, 4 runs (167 atoms): 779 to 1,494 s each on 16 vCPUs (AMD EPYC, Intel Xeon)."]}